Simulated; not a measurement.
{"formula": "PtSn2", "space_group": "Fm-3m", "property": "vacancy", "of": {"defect": "Sn vacancy", "charge": 0}, "method": {"name": "r²SCAN supercell, relaxed in a fixed cell", "program": "dft", "known_error": "In 25 pure metals the vacancy's energy was 0.3 eV from the measured one on average and up to 1.1 eV off; no alloy or metallic compound was checked, and of magnetic compounds only two oxides, whose O vacancies were 0.3 and 0.9 eV too high."}, "notes": ["It is in a supercell of 48 atoms that repeats every 11.2 Å.", "In the compound the chemical potential of Sn is at most its element's, and wherever it is lower, the vacancy costs less by as much.", "The values leave out spin–orbit coupling."], "structure": {"cell": {"a": 6.48}, "sites": [["Pt", "4a", 0, 0, 0], ["Sn", "8c", 0.25, 0.25, 0.25]], "relaxed_in": "r²SCAN", "starting_structure": "a measured one from the Crystallography Open Database"}, "values": {"formation_energy_with_its_atom_put_in_its_element_eV": 0.35, "the_same_with_no_atom_moved_eV": 1.09, "element_as": "grey Sn (space group Fd-3m)", "change_of_net_moment_muB": 0.0}, "ground_state": {"method": "r²SCAN", "program": "dft", "energy_above_hull_meV_per_atom": 0, "magnetic_order": "none"}, "notes_on_the_results": {"notes": ["Relaxing moves the nearest atoms: 4 Pt by 0.16 Å outwards on average; 6 Sn by 0.22 Å inwards on average.", "A learned potential (PET-OMat) gave DFT its first guess, and found no other low minimum by pushing the atoms around this vacancy."]}, "run_times": {"this_property": ["The learned potential PET-OMat, relaxations of a supercell with a vacancy (47 atoms, 1 defect position): 25 s on 16 vCPUs (Intel Xeon).", "r²SCAN relaxation in a fixed cell, 2 runs (3×3×3 k-mesh): 60 s (47 atoms, 3 steps) and 81 s (48 atoms, 4 steps) on 16 vCPUs (AMD EPYC).", "r²SCAN single point, 3 runs (47 atoms): from 80 s to 2.0 min (both of those: 3×3×3 k-mesh, spin-polarised) on 16 vCPUs, summing to 5.1 min.", "r²SCAN single point, 3 runs: from 1 s (3 atoms, 432 k-points) to 50 s (47 atoms, 3×3×3 k-mesh) on 4 vCPUs (AMD EPYC), summing to 53 s.", "Together these used 2.1 vCPU-hours.", "Its runs, timed or not, include those on the perfect crystal, but not any shared ones behind its element's energy."]}}